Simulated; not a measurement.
{"formula": "Ca2YRuO6", "space_group": "P2_1/c", "property": "magnetic ground state among collinear orders", "method": {"name": "r²SCAN", "program": "dft", "known_error": "On insulators without a U in our tests, it told rightly whether a magnet has a net moment or is an antiferromagnet in 124 of 135, missed measured ordered moments by 0.4 μB on average, and gave an order to 9 of 22 that really have none. Its competing phases and elements may have used one too. Put on one zero, their energies agreed within 0.13 meV per atom in nine of ten, but about one magnetic run in fifty ended in another state."}, "notes": ["The moments are spins alone, and a site's is that within a sphere whose radius is about 0.4 of its atom's shortest bond. That holds only a third to three quarters of a 4d or 5d ion's spin.", "A label such as O1 counts that element's sites, in the structure's order."], "caution": "Some of these results are doubtful; see the notes after them.", "structure": {"cell": {"a": 5.54, "b": 5.765, "c": 9.664, "beta": 124.46}, "sites": [["Ca", "4e", 0.2653, 0.0569, 0.7486], ["Y", "2a", 0, 0, 0], ["Ru", "2d", 0.5, 0, 0.5], ["O", "4e", 0.159, 0.0442, 0.2686], ["O", "4e", 0.269, 0.6851, 0.0539], ["O", "4e", 0.3838, 0.2178, 0.0624]], "relaxed_in": "r²SCAN", "starting_structure": "a calculated one from the Alexandria database"}, "values": {"magnetic_order": "antiferromagnetic", "kind_of_order_is_decided_in_this_method": true, "net_moment_μB_per_formula_unit": 0.0, "site_moments_μB": {"Ru": [1.61, -1.61], "O1": [0.1, -0.1], "O2": [0.11, -0.11], "O3": [0.1, -0.1]}, "list_of_orders": [{"order": "the ground state's order (spins opposed in all of the Ru–Ru pairs at 5.54 Å, half at 5.63 Å and all at 5.76 Å)", "energy_meV_per_magnetic_atom": -26}, {"order": "spins opposed in none of the Ru–Ru pairs at 5.54 Å, all at 5.63 Å and none at 5.76 Å", "energy_meV_per_magnetic_atom": -26}, {"order": "spins opposed in none of the Ru–Ru pairs at 5.54 Å, half at 5.63 Å and all at 5.76 Å", "energy_meV_per_magnetic_atom": -23}, {"order": "spins opposed in all of the Ru–Ru pairs at 5.54 Å, all at 5.63 Å and none at 5.76 Å", "energy_meV_per_magnetic_atom": -23}, {"order": "parallel spins", "energy_meV_per_magnetic_atom": 0}]}, "ground_state": {"method": "r²SCAN", "program": "dft", "energy_above_hull_meV_per_atom": 8}, "notes_on_the_results": {"notes": ["By their coarse meshes of k-points, the list's energies can be several meV off.", "Spins are opposed in all of the Ru–Ru pairs at 5.54 Å and in half at 5.63 Å. The spins form alternating (1 1 −1) layers, 4.0 Å apart.", "This is the lowest state found from nine collinear starts. The list's distances and energies, per Ru, are from rougher runs with fewer k-points, on the structure relaxed from parallel spins. With the full k-points, and relaxed only where that promised a gain, this state lies 25 meV per Ru below parallel spins. Relaxing this order promised next to no gain, so its structure is the one to which the parallel start relaxed. The list leaves out further states, from −19.7 up.", "Without a U, the gap in r²SCAN of a compound with moments on an open d shell can be several times too narrow.", "The ground state leaves out spin–orbit coupling, which is strong on Ru, and can change or remove the moments, and with them the order and any gap."]}}